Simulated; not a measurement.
{"formula": "Hf2FeRh", "space_group": "P4/mmm", "property": "plasma frequency and Fermi velocity", "method": {"name": "r²SCAN", "program": "The DFT code and BoltzTraP2 26.3.1", "known_error": "In our tests on 28 metals, its plasma frequencies missed the measured ones by 13% in the median and were mostly too high, most of all in the magnets Fe and FeSn, at 1.7 and 2.6 times the measured."}, "notes": ["BoltzTraP2 interpolated the bands from 381 irreducible k-points. The sums over the Fermi surface are at 300 K, without spin–orbit coupling. The plasma frequency is Drude's, unscreened. All electrons are taken to have one mean free path λ, which isn't calculated. Correlations that make electrons heavier are left out.", "These are the figures of the magnetic order that is given, and can change much with that order.", "The remaining notes are on the crystal's structure and ground state.", "r²SCAN puts the magnetic metals Cr, Fe and Co too low in energy beside many of their compounds, so one that has been made can seem unstable, most of all where that element is among its competing phases.", "r²SCAN can give a metal moments that are too large, or that the real one lacks, and can choose the wrong order."], "caution": "The crystal's structure or ground state is in some doubt; see the notes after the results.", "structure": {"cell": {"a": 4.516, "c": 3.245}, "sites": [["Hf", "2e", 0, 0.5, 0.5], ["Fe", "1a", 0, 0, 0], ["Rh", "1c", 0.5, 0.5, 0]], "relaxed_in": "r²SCAN", "starting_structure": "a calculated one from the Alexandria database"}, "values": {"plasma_frequency_eV": 4.54, "rms_fermi_velocity_1e5_m_per_s": 4.92, "resistivity_times_mean_free_path_1e-16_ohm_m2": 12.4, "lowest_plasma_frequency_eV": 4.18, "highest_plasma_frequency_eV": 5.18, "resistivity_times_mean_free_path_along_best_axis_1e-16_ohm_m2": 9.69, "resistivity_times_mean_free_path_along_worst_axis_1e-16_ohm_m2": 14.4}, "ground_state": {"method": "r²SCAN", "program": "dft", "energy_above_hull_meV_per_atom": 40, "magnetic_order": "antiferromagnetic"}, "notes_on_the_results": {"notes": ["The plasma frequency is 4.18 eV in the ab plane and 5.18 along c, with a root mean square of 4.54. On their own k-mesh, these sums have 0.54 states per eV and atom at the Fermi level.", "The resistivity times λ is 14.4 × 10⁻¹⁶ Ω m² in the ab plane and 9.69 along c, with a harmonic mean of 12.4.", "The remaining notes are on the crystal's structure and ground state.", "Another structure of this formula, one from Alexandria in space group P4/mmm too but with its atoms arranged differently, lies 25 meV per atom below the crystal."]}, "run_times": {"this_property": ["r²SCAN single point with band energies, 5 runs (8 atoms, 648 k-points, spin-polarised): from 9 s (bands at 66 k-points) to 58 s (bands at 320 k-points) on 16 vCPUs, summing to 2.3 min.", "BoltzTraP2, band interpolation and Boltzmann transport, 3 runs (8 atoms, 16 bands): from 9 s (66 irreducible k-points) to 10 s (381 irreducible k-points) on 4 vCPUs (Intel Xeon), summing to 29 s.", "Together these used 39 vCPU-minutes."]}}